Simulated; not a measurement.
{"formula": "Ba2MgSi2O7", "space_group": "P-42_1m", "property": "Pockels effect", "method": {"name": "r²SCAN perturbation theory for χ⁽²⁾, the Raman tensors, the Born charges and the vibrations at Γ, in a clamped cell at 0 K and at low optical frequency", "program": "The DFT code, with our own scripts for combining those by Veithen, Gonze and Ghosez's formula", "known_error": "In our tests on ten bulk crystals with gaps over 1.5 eV in r²SCAN, a main entry was typically 16% from the measured one and 0.6 to 1.3 times it, but three or four times off against films of AlN and GaN, and other entries were rougher."}, "notes": ["r is in Voigt's notation, with x, y and z along a, b and c. Symmetry gives the entries that aren't listed, and all change sign in the inverted crystal.", "Each largest value is over all polarisations of the light and directions of the field. The field's sense, which isn't given, is the one that makes r positive, and its parts' signs follow that.", "A field E changes the refractive index n by −n³rE/2.", "The remaining notes are on the crystal's structure and ground state.", "The gap in r²SCAN is typically 20 to 30% too narrow, by our tests."], "structure": {"cell": {"a": 8.214, "c": 5.424}, "sites": [["Ba", "4e", 0.1648, 0.6648, 0.4899], ["Mg", "2a", 0, 0, 0], ["Si", "4e", 0.3629, 0.8629, 0.0448], ["O", "2c", 0, 0.5, 0.8616], ["O", "4e", 0.3593, 0.8593, 0.7487], ["O", "8f", 0.0778, 0.1944, 0.8226]], "relaxed_in": "r²SCAN", "starting_structure": "a calculated one from the Materials Project"}, "values": {"largest_r_pm_per_V": 0.37, "largest_n3r_pm_per_V": 1.76, "largest_n3r_over_the_permittivity_along_the_field_pm_per_V": 0.22, "of_the_largest_r": {"light_polarised": "at θ = 48° from z and φ = 45° from x", "field": "at θ = 70° from z and φ = 45° from x", "electrons_part_pm_per_V": 0.09, "ions_part_pm_per_V": 0.28, "clamped_permittivity_along_the_field": 7.96, "vibrations_that_give_most": [{"frequency_cm-1": 128, "part_pm_per_V": 0.31, "kinetic_energy": "47% on O, 28% on Ba, 14% on Si and 11% on Mg"}, {"frequency_cm-1": 223, "part_pm_per_V": 0.11, "kinetic_energy": "76% on O, 13% on Mg and 11% on Si"}]}, "r_pm_per_V": {"r41": 0.35, "r63": 0.23}, "electrons_parts_pm_per_V": {"r41": 0.08, "r63": 0.08}, "ions_parts_pm_per_V": {"r41": 0.27, "r63": 0.15}, "refractive_indices_for_light_polarised": {"across c": 1.669, "along c": 1.699}}, "ground_state": {"method": "r²SCAN", "program": "dft", "energy_above_hull_meV_per_atom": 0, "magnetic_order": "none"}, "notes_on_the_results": {"notes": ["The electrons' response keeps r²SCAN's own gap, which is about 5.2 eV on its k-mesh, though a mesh can miss the band edges. The cell is clamped, as above its acoustic resonances, so the part that a piezoelectric strain adds is left out.", "The product n³r is largest for about the same light and field as r.", "The ratio of n³r to the clamped permittivity along the field is largest for about the same light and field as r."]}, "run_times": {"this_property": ["r²SCAN DFPT Raman tensors and χ⁽²⁾ with their ground state (24 atoms, 12 k-points, 36-point k-mesh for the density and further k-points of its own for the field's response): 64 s on 16 vCPUs (AMD EPYC).", "r²SCAN DFPT Γ-point phonons, permittivity and Born charges with their ground state (24 atoms, 24 k-points, further k-points of its own for the field's response): 50 s on 16 vCPUs (AMD EPYC).", "Together these used 30 vCPU-minutes."]}}